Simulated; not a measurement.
{"formula": "BaPdO2", "space_group": "P4/mmm", "property": "electric field gradients and quadrupole couplings", "method": {"name": "r²SCAN", "program": "dft", "known_error": "In our tests on 74 crystals, 83 quadrupole couplings of various elements lay typically 10% from the measured ones, and within 25% four times in five, though small ones can be far off."}, "notes": ["The gradients are for atoms at rest. Vzz is the tensor's principal value of largest size. A coupling is the size of eQVzz/h, for the isotope's tabulated quadrupole moment Q (Stone, IAEA, INDC(NDS)-0833, 2021)."], "caution": "Some of these results are doubtful; see the notes after them.", "structure": {"cell": {"a": 4.103, "c": 3.776}, "sites": [["Ba", "1a", 0, 0, 0], ["Pd", "1d", 0.5, 0.5, 0.5], ["O", "2e", 0, 0.5, 0.5]], "relaxed_in": "r²SCAN", "starting_structure": "a calculated one from the Alexandria database"}, "values": {"sites": {"Ba": {"Vzz_1e21_V_per_m2": -10.1, "asymmetry": 0.0, "isotope": "137Ba", "quadrupole_coupling_size_MHz": 57.9, "highest_NQR_line_MHz": 28.9}, "Pd": {"Vzz_1e21_V_per_m2": null}, "O": {"Vzz_1e21_V_per_m2": 16.5, "asymmetry": 0.1, "Vzz_axis": "at right angles to c (towards a neighbouring Pd)", "isotope": "17O", "quadrupole_coupling_size_MHz": 10.2, "highest_NQR_line_MHz": 3.05}}}, "ground_state": {"method": "r²SCAN", "program": "dft", "energy_above_hull_meV_per_atom": 66, "magnetic_order": "none"}, "notes_on_the_results": {"notes": ["In 10²¹ V/m², Vzz comes out as −12.5 (asymmetry 0.00) at Pd. That isn't given as a value, since it's what is left of large parts that cancel, on which our codes have disagreed.", "Among the atoms of O, Vzz lies along 2 different directions.", "By Löwdin's projections, O's p orbital along the axis of Vzz holds 1.41 electrons, and the two across it 1.77 each on average. These counts move charge from anions to cations, so they compare only between sites with like neighbours, and to about 0.03 electron. In our tests such counts followed large changes of a gradient, but not always those of about 10%.", "At Ba, a coarser mesh of k-points may change the gradient by up to a quarter, or by 0.04 × 10²¹ V/m² where it is small.", "The remaining notes are on the crystal's structure and ground state.", "The crystal's relaxation began in space group Cmme with 8 atoms in the primitive cell, and ended within 0.03 Å of the higher symmetry of space group P4/mmm.", "The crystal lies 66 meV per atom above another structure of this formula, one from our own calculations in space group Pnma."]}, "run_times": {"this_property": ["r²SCAN single point with electric field gradients (4 atoms, 15,162 k-points): 19 s on 16 vCPUs (Intel Xeon).", "r²SCAN single point with electric field gradients (4 atoms, 5,880 k-points): 41 s on 4 vCPUs (Intel Xeon).", "r²SCAN single point (4 atoms, 3,072 k-points): 17 s on 4 vCPUs (Intel Xeon).", "Together these used 8.9 vCPU-minutes."]}}